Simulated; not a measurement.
{"formula": "Ba2Sr3Bi3", "space_group": "P6_3/mcm", "property": "a calculation that gave no result", "of": {"calculation": "magnetocrystalline anisotropy", "settings": {"functional": "r2SCAN", "self-consistent": false}}, "method": {"name": "magnetocrystalline anisotropy, for the crystal as relaxed in r²SCAN+rVV10", "program": "dft"}, "caution": "The crystal's structure or ground state is in some doubt; see the notes after the results.", "structure": {"cell": {"a": 9.885, "c": 7.716}, "sites": [["Ba", "4d", "1/3", "2/3", 0], ["Sr", "6g", 0.2523, 0, 0.25], ["Bi", "6g", 0.6147, 0, 0.25]], "relaxed_in": "r²SCAN+rVV10", "starting_structure": "a calculated one, made by putting other elements into a structure from the Materials Project or the Crystallography Open Database and relaxing it with the learned potential PET-OMat"}, "ground_state": {"method": "r²SCAN+rVV10", "program": "dft", "energy_above_hull_meV_per_atom": 17, "magnetic_order": "ferromagnetic", "kind_of_order_is_decided_in_this_method": false}, "notes_on_the_results": {"notes": ["The anisotropy is not settled, since the spins' response to spin–orbit coupling could not be solved.", "The remaining notes are on the crystal's structure and ground state.", "The magnetic order is undecided, since a rougher run with opposed spins, which are slight within the atomic spheres, ended near or below parallel spins and wasn't followed up. DFT often gives a metal weak moments that the real one lacks, so this one's may not be real."]}, "run_times": {"this_calculation": ["r²SCAN single point with force-theorem magnetic anisotropy, stopped by an error (16 atoms, 80 k-points, spin-polarised): 99 s on 16 vCPUs (AMD EPYC)."]}}